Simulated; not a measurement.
{"formula": "ZrO2", "space_group": "P4_2/nmc", "property": "point defect", "of": {"defect": "interstitial Al"}, "method": {"name": "HSE06 supercell at one k-point, with the atoms relaxed from where r²SCAN left them after a search in PBEsol, and corrected for its size, with r²SCAN's changes of energy in a larger supercell of 144 atoms", "program": "VASP 6.6.1, with our DFT code for the band gap and the permittivities, and pydefect 0.10.1 for the correction", "known_error": "This sort of defect wasn't checked systematically, but donors' levels deeper than 0.1 eV were 0.3 eV from measured ones on average, and anion vacancies' 0.5 eV; those tests had no larger supercell and no relaxation in the hybrid. This method failed a later check on impurities of many sorts, though it would have passed without the cases in Ge. It missed 11 of 52 measured levels, and we allowed at most a fifth. With each missed one put at a band edge, it was off by 17% of the gap on average, and a guess of mid-gap by 24%. That leaves out 54 more, which it hadn't settled or hadn't been run for. Of the 33 in hosts other than Ge it missed 2, and was off by 9%, against that guess's 24%."}, "notes": ["Charges from +3 to +1 were calculated, in a supercell of 60 atoms whose images lie 9.6 Å apart. There, at one mean-value k-point, away from Γ, VASP relaxed nine defect structures with PBEsol, and then, with r²SCAN, the best at each charge that the defect held. A relaxation stops, often at its first step in the second functional, once it is predicted to gain under 4 meV more in the first or 8 meV in the second, and that gain is counted. One that runs out of steps may have up to 50 meV left. The size correction (after Kumagai and Oba) uses a static permittivity of 18 to 75 by axis.", "Each charge's spin was chosen at a k-point that splits degenerate levels, and in PBEsol unless another came close there, so a higher one may be the true one. Only its likeliest places were calculated, so a lower one may have been missed. Only the nearest neighbours are listed, so longer bonds may be left out.", "The remaining notes are on the crystal's structure and ground state.", "The gap in r²SCAN is typically 20 to 30% too narrow, by our tests."], "caution": "Some of these results are doubtful; see the notes after them.", "values": {"host_band_gap_eV": 5.73, "stable_charges": [3, 1, 0], "further_charges_may_be_stable": true, "transition_levels": [{"charges": "+3/+1", "above_valence_band_eV": 5.01, "below_conduction_band_eV": 0.72}, {"charges": "+1/0", "above_valence_band_eV": null, "below_conduction_band_eV": null}]}, "structure": {"origin_choice": 2, "cell": {"a": 3.601, "c": 5.228}, "sites": [["Zr", "2a", 0.75, 0.25, 0.75], ["O", "4d", 0.25, 0.25, 0.0532]], "relaxed_in": "r²SCAN", "starting_structure": "a calculated one from the Materials Project"}, "ground_state": {"method": "r²SCAN", "program": "our DFT code", "energy_above_hull_meV_per_atom": 27, "magnetic_order": "none"}, "notes_on_the_results": {"notes": ["VASP then relaxed the perfect cell and three of the defect's structures in HSE06, on the same lattice. The perfect cell's atoms moved by up to 0.01 Å, which gained 0.01 eV, and the defect's structures were given the same moves beforehand. The valence-band top is the perfect cell's highest level, moved by r²SCAN's step from its k-point to the true top. The gap of 5.73 eV is HSE06's by our DFT code on r²SCAN's structure, plus the 0.02 eV by which relaxing widened it at the cell's k-point.", "With r²SCAN, VASP also relaxed the states that are stable or nearly so in a larger supercell, of 144 atoms whose images lie 12.7 Å apart, and corrected them likewise. That changed their energies by −0.16 eV at +3, −0.15 eV at +2 and −0.18 eV at +1. HSE06 wasn't run in that cell, and its energies at those charges are given the same changes.", "As the Fermi level rises through the gap, the defect's charge goes from +3 to +1, then 0. (+3/+1) lies 5.01 eV above the valence-band top and 0.72 eV below the conduction-band bottom. It takes more than one electron at once, but there the charge +2 lies 0.04 eV higher, so near that a negative U isn't shown. (+1/0) isn't settled: at a charge of 0, its electron might trap itself in so polar a crystal, and no distortion that would trap it was calculated. It isn't known whether the defect can turn negative.", "Counting from the valence-band top, the study from r²SCAN's energies, in HSE06's gap of 5.71 eV on r²SCAN's structure, has (+3/+2) at 4.86 eV; (+2/+1) at 5.05 eV; (+1/0) not settled. That study's energy at a charge of +2 isn't plain r²SCAN's, whose self-interaction tends to spread a carrier. The trapped electron's energy is taken from its orbital, as calculated in the same structure without that carrier.", "At a charge of +3, it has 6 O at 1.85 to 1.97 Å. At a charge of +1, it has 6 O at 1.80 to 2.01 Å.", "The defect's own relaxation in HSE06 gained 0.01 eV at +3, 0.01 eV at +2 and 0.02 eV at +1. With self-interaction taken out, the study in r²SCAN traps an electron 0.85 eV from the conduction-band bottom, at a charge of +2. Methods can differ by half an eV or more on such a carrier, even on one structure.", "The following capture's numbers are only for information, and aren't settled, since one of its two states isn't counted as stable. At a charge of +1 the defect can capture a hole from the valence-band top, which frees 4.97 eV. The atoms then move, by 15.1 amu^½ Å in mass-weighted distance, and give 0.89 eV to phonons, so the emission peaks at 4.08 eV. Of that relaxation, 0.17 eV is the correction for the cell's size, mostly for the ions' polarisation beyond it. The motion and its forces are only those within the cell. By the forces that set off that motion, the phonons' mean energy is 52 meV, and so the Huang–Rhys factor is 17. That makes the band 0.51 eV wide at half its height in the cold, and 0.58 eV at 300 K. The two states' parabolas cross 4.7 eV up, which is the classical barrier to capture without light. Any error in HSE06's gap passes into these energies. This capture is at the level (+2/+1), 4.97 eV above the valence-band top and 0.76 eV below the conduction-band bottom. That isn't among the levels above, since the state at a charge of +2 misses being stable by 0.04 eV where it comes nearest. In that state, with one unpaired electron and 75% of the atoms' spin on one Zr, it has 6 O at 1.83 to 2.02 Å.", "HSE06 often makes so wide a gap too narrow, by a few tenths of an eV or, in the widest, by over 2 eV, so levels may lie further from one edge or both than is given, and one just inside the true gap may be missed.", "The functionals r²SCAN, HSE06 and DD-RSH-CAM agree that this defect can turn positive (a donor level), but not on its charges: in r²SCAN it is stable at a charge of +3, +2, +1 and 0; in HSE06 and DD-RSH-CAM at +3, +1 and 0. A level counts here however deep it is, and needn't dope the crystal. Further charges may be stable in each. The one level that can be compared is (+3/+1): HSE06 and DD-RSH-CAM put it 87% and 84% of the way up their gaps, and differ by 3% of the gap. Levels that aren't settled in r²SCAN, HSE06 or DD-RSH-CAM are left out of this comparison, and the functionals may differ more on those. These results aren't independent: each hybrid starts from r²SCAN's structures and spins and tries no other charge, and r²SCAN takes HSE06's band edges.", "Across a series of dopants between the atoms in this crystal, r²SCAN, HSE06 and DD-RSH-CAM mostly agree on the trend of the levels that all three give as values. Among 11 dopants, 33 pairs of those levels have the same charges and lie at least 5% of the gap apart in some functional, and all three put 28 of these pairs in the same order. That leaves out any level that one of them doesn't settle, on which they may agree less. On whether a dopant can turn positive, negative, both or neither anywhere in the gap, they agree for 10 of the 11 whose stable charges all three give.", "The remaining notes are on the crystal's structure and ground state.", "The crystal lies 27 meV per atom above another structure of this formula, a measured one (COD 2300296) in space group P2_1/c."]}, "run_times": {"this_property": ["Our DFT code, r²SCAN single point (6 atoms, 150 k-points): 6 s on 4 vCPUs (Intel Xeon).", "Our DFT code, HSE06 single point with band energies (6 atoms, 72 k-points, bands at 4 k-points): 11 s on 16 vCPUs (AMD EPYC).", "Our DFT code, r²SCAN single point with band energies (6 atoms, 256 k-points, bands at 4 k-points): 9 s on 4 vCPUs (Intel Xeon).", "Our DFT code, r²SCAN DFPT Γ-point phonons, permittivity and Born charges with their ground state (6 atoms, 150 k-points, further k-points of its own for the field's response): 19 s on 4 vCPUs (AMD EPYC).", "pydefect, finite-size charge corrections, 25 runs: 2 to 4 s each on 4 vCPUs, summing to 67 s.", "Its runs, timed or not, include those on the perfect crystal, and the semilocal search for the defect's structures."]}}